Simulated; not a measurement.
{"formula": "ZnIn2Te2S2", "space_group": "P1", "property": "relaxed structure and formation energy", "method": {"name": "r²SCAN+rVV10", "program": "dft", "known_error": "On compounds with a large volume per atom in our tests, it missed measured formation enthalpies by 0.06 eV per atom and volumes by 1.7% on average. Its competing phases and elements may have used any of our builds. Put on one zero, their energies agreed within 0.13 meV per atom in nine of ten, but about one magnetic run in fifty ended in another state."}, "notes": ["A learned potential took the relaxation's first steps, and DFT finished it. No distortion of lower symmetry was looked for, except any that an order of spins or orbitals brings, so the crystal may be unstable against one.", "The values with spin–orbit coupling rest on a further run, with no atom moved. All the others leave it out.", "The hull is built from a list of measured and predicted phases of these elements, in the same method. Most of those were relaxed by a learned potential and then loosely by DFT, which in a few left the potential's cell as it was.", "A label such as In1 counts that element's sites, in the structure's order.", "The formation energy is relative to hcp Zn, fcc In, trigonal Te and orthorhombic S₈.", "Our list of phases has no other structure of this formula, so none was compared.", "The gap in r²SCAN+rVV10 is typically 20 to 30% too narrow, by our tests."], "values": {"formation_energy_eV_per_atom": -0.619, "energy_above_hull_meV_per_atom": 46, "cohesive_energy_eV_per_atom": 3.21, "band_gap_eV": 1.38, "gap_is_direct": true, "least_direct_gap_eV": 1.38, "density_g_per_cm3": 5.12, "volume_Å3_per_atom": 28.47, "magnetic_order": "none", "formation_energy_with_spin_orbit_eV_per_atom": -0.615, "band_gap_with_spin_orbit_eV": 1.31, "least_direct_gap_with_spin_orbit_eV": 1.31, "dimensions_of_bonding": 3, "is_polar": true, "nearest_neighbours_Å": {"Zn–S": 2.34, "In–S": 2.49, "Zn–Te": 2.64}, "neighbours": {"Zn": "2 S at 2.34 and 2.35 Å (114° apart) and 2 Te at 2.64 and 2.66 Å [ZnS₂Te₂ tetrahedron, angles 101 to 115°]", "In1 and In2": "2 S at 2.49 to 2.51 Å (110 to 115° apart) and 2 Te at 2.77 to 2.79 Å [InS₂Te₂ tetrahedron, angles 101 to 115°]", "Te1 and Te2": "1 Zn at 2.64 to 2.66 Å and 2 In at 2.77 to 2.79 Å", "S1 and S2": "1 Zn at 2.34 to 2.35 Å and 2 In at 2.49 to 2.51 Å"}, "shortest_distances_of_other_pairs_Å": {"Zn–In": 3.91}, "lowest_mixture_of_other_formulas": [{"formula": "In2Te3", "space_group": "Cc", "share_of_atoms": 0.476, "formation_energy_eV_per_atom": -0.42, "structure_is_from": "our own calculations"}, {"formula": "ZnIn2S4", "space_group": "Fd-3m", "share_of_atoms": 0.333, "formation_energy_eV_per_atom": -0.838, "structure_is_from": "the Materials Project"}, {"formula": "ZnS", "space_group": "F-43m", "share_of_atoms": 0.191, "formation_energy_eV_per_atom": -0.973, "structure_is_from": "the Materials Project"}], "energy_above_that_mixture_meV_per_atom": 46}, "structure": {"cell": {"a": 5.654, "b": 5.936, "c": 7.127, "alpha": 67.29, "beta": 66.62, "gamma": 89.88}, "sites": [["Zn", "1a", 0, 0, 0], ["In", "1a", 0.2737, 0.7733, 0.5093], ["In", "1a", 0.4928, 0.5381, 0.0169], ["Te", "1a", 0.063, 0.1518, 0.2833], ["Te", "1a", 0.8631, 0.3711, 0.7302], ["S", "1a", 0.3731, 0.9038, 0.7688], ["S", "1a", 0.6528, 0.6617, 0.2485]], "relaxed_in": "r²SCAN+rVV10", "before_relaxation": {"source": "a calculated one from the Open Quantum Materials Database", "space_group": "P1", "cell": {"a": 5.801, "b": 5.972, "c": 7.197, "alpha": 67.56, "beta": 66.32, "gamma": 89.97}, "sites": [["Zn", "1a", 0, 0, 0], ["In", "1a", 0.2768, 0.7754, 0.5057], ["In", "1a", 0.4972, 0.5414, 0.0097], ["Te", "1a", 0.0699, 0.155, 0.2809], ["Te", "1a", 0.8701, 0.3725, 0.7261], ["S", "1a", 0.3734, 0.9053, 0.7668], ["S", "1a", 0.6532, 0.6627, 0.2449]]}}, "notes_on_the_results": {"notes": ["Through its 2 Te and 2 S, Zn shares corners with 8 In. Through its 2 Te and 2 S, each In shares corners with 4 Zn and 4 In (In–S/Te–In 99 to 107°).", "No moments survive from a start with parallel spins.", "The band gap is direct, at Γ."]}, "run_times": {"relaxation_and_ground_state": ["The learned potential PET-MAD, first guess at the structure, which DFT may not use (7 atoms): 14 s on 4 vCPUs (Intel Xeon).", "r²SCAN+rVV10 single point, 2 runs (7 atoms): 11 s (36 k-points) and 18 s (48 k-points, spin-polarised) on 4 vCPUs (AMD EPYC).", "r²SCAN+rVV10 single point (7 atoms, 245 k-points): 13 s on 16 vCPUs (AMD EPYC).", "r²SCAN+rVV10 relaxation (7 atoms, 48 k-points, 6 steps): 12 s on 16 vCPUs (AMD EPYC).", "r²SCAN+rVV10 single point with band energies (7 atoms, 4×4×4 k-mesh, bands at 148 k-points): 14 s on 16 vCPUs (AMD EPYC).", "r²SCAN+rVV10 single point with band energies (7 atoms, 4×4×4 k-mesh, bands at 7 k-points): 19 s on 4 vCPUs (AMD EPYC).", "r²SCAN+rVV10+SOC single point with band energies (7 atoms, 36 k-points, bands at 12 k-points): 11 s on 16 vCPUs (AMD EPYC).", "Together these used 17 vCPU-minutes."]}}